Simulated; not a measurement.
{"formula": "Rb2LiInAs2", "space_group": "Ibam", "property": "Bader charges", "method": {"name": "r²SCAN+rVV10, with Bader's analysis of the density", "program": "our DFT code", "known_error": "In our tests on over 100 crystals, our DFT code's and VASP's mean charges of an element differed by 0.01 e in the median, and by about 0.3 e at most, in perchlorates, where our DFT code's match a calculation with all the electrons."}, "notes": ["A Bader charge is not an oxidation state: in a salt it's usually smaller, and in an alloy it also counts how the atoms share the space.", "Our own script averages the atoms' charges, and gives any maximum of the density on a bond between two like atoms of a non-metal or metalloid to those atoms.", "The remaining notes are on the crystal's structure and ground state.", "The gap in r²SCAN+rVV10 is typically 20 to 30% too narrow, by our tests."], "caution": "The crystal's structure or ground state is in some doubt; see the notes after the results.", "structure": {"cell": {"a": 6.516, "b": 15.864, "c": 6.615}, "sites": [["Rb", "8j", 0.235, 0.1748, 0], ["Li", "4a", 0, 0, 0.25], ["In", "4b", 0.5, 0, 0.25], ["As", "8j", 0.2394, 0.4068, 0]], "relaxed_in": "r²SCAN+rVV10", "starting_structure": "a calculated one, made by putting other elements into a structure from the Materials Project or the Crystallography Open Database and relaxing it with the learned potential PET-OMat"}, "values": {"mean_charges_e": {"Rb": 0.73, "Li": 0.87, "In": 0.65, "As": -1.49}, "mean_basin_volumes_Å3": {"Rb": 30.0, "Li": 4.1, "In": 21.6, "As": 42.6}}, "ground_state": {"method": "r²SCAN+rVV10", "program": "our DFT code", "energy_above_hull_meV_per_atom": 13, "magnetic_order": "none"}, "notes_on_the_results": {"notes": ["The remaining notes are on the crystal's structure and ground state.", "The crystal lies 13 meV per atom above another structure of this formula, one built by analogy with a form of K₂LiInAs₂, in space group Cmce."]}, "run_times": {"this_property": ["Our DFT code, r²SCAN+rVV10 single point with Bader charges (12 atoms, 120 k-points): 36 s on 4 vCPUs (Intel Xeon)."]}}